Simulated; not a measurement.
{"formula": "RbGdMnS3", "space_group": "Cmcm", "property": "band gap", "method": {"name": "HSE06, without phonons or spin–orbit coupling", "program": "dft", "known_error": "In our tests on 44 magnetic insulators of 3d metals, HSE06 missed the measured gap, mostly an edge of absorption, by 0.7 eV on average, and was usually too wide."}, "notes": ["Whether the gap is direct is judged in the zone of the magnetic cell, which is twice as large as the crystal's primitive cell and folds its bands.", "Excitations within a partly filled d shell can absorb light far below this gap.", "HSE06 with spin–orbit coupling isn't set up here for magnets.", "The remaining notes are on the crystal's structure and ground state.", "r²SCAN+rVV10 can choose the wrong magnetic order, or give one to a crystal that really has none."], "values": {"band_gap_eV": 3.05, "gap_type": "indirect", "least_direct_gap_eV": 3.12, "band_gap_with_spin_orbit_eV": null}, "structure": {"cell": {"a": 4.051, "b": 14.451, "c": 10.717}, "sites": [["Rb", "4c", 0, 0.2607, 0.25], ["Gd", "4a", 0, 0, 0], ["Mn", "4c", 0, 0.5392, 0.25], ["S", "4c", 0, 0.9458, 0.25], ["S", "8f", 0, 0.3774, 0.5621]], "relaxed_in": "r²SCAN+rVV10", "starting_structure": "a calculated one from the Open Quantum Materials Database"}, "ground_state": {"method": "r²SCAN+rVV10", "program": "dft", "energy_above_hull_meV_per_atom": 12, "band_gap_eV": 1.99, "magnetic_order": "antiferromagnetic"}, "run_times": {"this_property": ["HSE06 single point with band energies (24 atoms, 12 k-points, bands at 6 k-points, spin-polarised): 65 s on 32 vCPUs (Intel Xeon)."]}}